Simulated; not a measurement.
{"formula": "ZnTe", "space_group": "Pmmn", "property": "electric field gradients and quadrupole couplings", "method": {"name": "r²SCAN+rVV10", "program": "dft", "known_error": "In our tests on 74 crystals, 83 quadrupole couplings of various elements lay typically 10% from the measured ones, and within 25% four times in five, though small ones can be far off."}, "notes": ["The gradients are for atoms at rest. Vzz is the tensor's principal value of largest size. A coupling is the size of eQVzz/h, for the isotope's tabulated quadrupole moment Q (Stone, IAEA, INDC(NDS)-0833, 2021). A site's number counts its element's sites in the structure's order.", "Spin–orbit coupling is left out, which can move the gradients at and beside Te. In our tests it moved some heavy elements' by next to nothing, and Bi's in Bi₂Se₃ by over half.", "The remaining notes are on the crystal's structure and ground state.", "The gap in r²SCAN+rVV10 is typically 20 to 30% too narrow, by our tests.", "With spin–orbit coupling a gap in r²SCAN+rVV10 is usually too narrow, so it needn't be nearer the real one than the gap without."], "caution": "Some of these results are doubtful; see the notes after them.", "values": {"sites": {"Zn1": {"Vzz_1e21_V_per_m2": -0.92, "asymmetry": 0.99, "isotope": "67Zn", "quadrupole_coupling_size_MHz": 2.71, "highest_NQR_line_MHz": 0.719}, "Zn2": {"Vzz_1e21_V_per_m2": 5.52, "asymmetry": 0.0, "Vzz_axis": "towards a neighbouring Te", "isotope": "67Zn", "quadrupole_coupling_size_MHz": 16.3, "highest_NQR_line_MHz": 4.88}, "Te1": {"Vzz_1e21_V_per_m2": 4.7, "asymmetry": 0.34}, "Te2": {"Vzz_1e21_V_per_m2": -13.5, "asymmetry": 0.44}}}, "structure": {"origin_choice": 2, "cell": {"a": 4.28, "b": 13.344, "c": 6.295}, "sites": [["Zn", "2a", 0.25, 0.25, 0.058], ["Zn", "4e", 0.25, 0.6069, 0.458], ["Te", "2b", 0.25, 0.75, 0.1785], ["Te", "4e", 0.25, 0.0889, 0.3031]], "relaxed_in": "r²SCAN+rVV10", "starting_structure": "a calculated one from the Alexandria database"}, "ground_state": {"method": "r²SCAN+rVV10", "program": "dft", "energy_above_hull_meV_per_atom": 108, "magnetic_order": "none"}, "notes_on_the_results": {"notes": ["Where the asymmetry is near 1, Vzz's sign and axis say little.", "The remaining notes are on the crystal's structure and ground state.", "The crystal lies 108 meV per atom above another structure of this formula, a measured one (COD 1540181) in space group F-43m."]}, "run_times": {"this_property": ["r²SCAN+rVV10 single point with electric field gradients (12 atoms, 112 k-points): 28 s on 4 vCPUs (AMD EPYC)."]}}